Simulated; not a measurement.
{"formula": "K2RhF6", "space_group": "P-3m1", "property": "magnetic ordering temperature, exchange couplings and magnons", "method": {"name": "r²SCAN fit to collinear orders' energies, with a classical Monte Carlo", "program": "The DFT code and UppASD 6.0.2", "known_error": "On insulators in our tests, it came within a quarter of the measured ordering temperature for 8 of 17, and was mostly too high."}, "notes": ["The couplings are from the energies of collinear orders, with the relaxed crystal held. 14 runs were made, in cells of up to 36 atoms. The k-meshes have 40 to 100 points.", "The magnons are from linear spin-wave theory without anisotropy.", "The Curie–Weiss temperature is much rougher than an ordering temperature, and can have the wrong sign where couplings compete.", "A coupling's neighbours are the number of such pairs that an atom of its first site has, on average.", "With the same couplings, quantum spins S would have mean-field and Curie–Weiss temperatures (S + 1)/S times as large as these classical ones.", "The remaining notes are on the crystal's structure and ground state.", "r²SCAN can choose the wrong magnetic order, or give one to a crystal that really has none."], "caution": "The crystal's structure or ground state is in some doubt; see the notes after the results.", "structure": {"cell": {"a": 5.716, "c": 4.61}, "sites": [["K", "2d", "1/3", "2/3", 0.286], ["Rh", "1a", 0, 0, 0], ["F", "6i", 0.1618, 0.8382, 0.7707]], "relaxed_in": "r²SCAN", "starting_structure": "a calculated one from the Materials Project"}, "values": {"neel_temperature_K": 3.6, "mean_field_temperature_K": 10, "curie_weiss_temperature_K": -8.9, "model_keeps_the_order": true, "magnon_bandwidth_meV": 5.4, "fastest_magnon_speed_km_per_s": 3.4, "slowest_magnon_speed_km_per_s": 0.82, "mean_spins_with_what_they_induce_μB": {"Rh": 1.0}, "chief_couplings": [{"pair": "Rh–Rh", "distance_Å": 4.61, "neighbours": 2, "spins": "opposed", "J_meV": -1.22}, {"pair": "Rh–Rh", "distance_Å": 5.72, "neighbours": 6, "spins": "parallel", "J_meV": 0.03}, {"pair": "Rh–Rh", "distance_Å": 7.34, "neighbours": 12, "spins": "opposed", "J_meV": 0.0}, {"pair": "Rh–Rh", "distance_Å": 9.22, "neighbours": 2, "spins": "parallel", "J_meV": 0.0}]}, "ground_state": {"method": "r²SCAN", "program": "dft", "energy_above_hull_meV_per_atom": 0, "magnetic_order": "antiferromagnetic"}, "notes_on_the_results": {"notes": ["They are fitted to E = −Σ J e·e over pairs of unit vectors, so a positive J favours parallel spins. There are 4 couplings, out to 9.2 Å, which take in those of longer bonds. The fit misses the energies by 0.00 meV per spin, where those energies span 2.6 meV per spin.", "All of one atom's couplings add up to: Rh +2.62 meV. In such a sum each counts as positive where it favours this order. In the model, parallel spins lie 2.5 meV per spin above this order, with the structure held.", "In the model this order is stable against every small turn, so no spiral, canting or other order lies lower.", "The remaining notes are on the crystal's structure and ground state.", "Learned potentials relaxed some other structures of this formula and put them higher, and DFT didn't calculate them, so one may still be lower.", "Without a U, the gap in r²SCAN of a compound with moments on an open d shell can be several times too narrow.", "The ground state leaves out spin–orbit coupling, which is strong on Rh, and can change or remove the moments, and with them the order and any gap."]}, "run_times": {"this_property": ["r²SCAN single point, 2 runs (18 atoms, 100 k-points, spin-polarised): 15 s each on 4 vCPUs (AMD EPYC).", "r²SCAN single point, 12 runs (spin-polarised): from 8 s (18 atoms, 75 k-points) to 23 s (36 atoms, 48 k-points) on 16 vCPUs (AMD EPYC), summing to 2.6 min.", "UppASD, classical Heisenberg Monte Carlo temperature scan with the model's ground state and spin waves (2 spins and 22 couplings per cell, supercells of some thousands of spins): 20 s on 16 vCPUs (AMD EPYC).", "Together these used 49 vCPU-minutes."]}}